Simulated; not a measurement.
{"material": "amorphous TiO₂ on SiGe", "family": "amorphous insulators on silicon, germanium and other cubic channels", "design": {"channel": "SiGe", "host": "Ti", "guest": null, "share": 0.2, "nitrogen": 0}, "what": "one periodic stack of amorphous TiO₂ and SiGe(001), with two interfaces", "formula": "Ti40Ge44O96Si44", "method": "A stack is periodic, with two abrupt interfaces on SiGe(001), and has no native oxide, interlayer, hydrogen or fixed charge. The insulator has just enough extra anions to take the electrons of the faces' cut bonds. The channel is an unstrained, ordered cell of eight atoms, and not a random alloy. The insulator was melted and quenched between the faces by the learned potential PET-MAD, with every mass set to 25 u, under restraints that keep the channel whole, its back bonds free of anions, the anions apart and the film unpolarised. Then r²SCAN relaxed it for up to about eight steps at one k-point, with the channel's inner planes held, and lined up the two sides by the potentials at their atoms. The insulator's edges are medians over 6 cells of the glass alone, which PET-MAD quenched and r²SCAN relaxed. They are from PBE0 with 1/ε∞ of exact exchange, in one snapshot of PET-MAD's zero-point and 300 K vibrations. The channel's edges are HSE06's at r²SCAN's lattice, with the valence edge raised as spin–orbit coupling raises r²SCAN's. The code is our DFT code, but for the channel's lattice and spin–orbit shift and the glass's ε∞, which are VASP's.", "check_against_measurements": {"summary": "This method failed its check, against internal photoemission from one group on 12 channels and photoemission from seven groups on silicon. Between channels, a change in the insulator's conduction edge over the channel's valence edge was 0.68 eV off (root mean square), where 0.5 was allowed and predicting no change gives 0.70. A change of insulator was 0.69 eV off for electrons, against 0.64, and 0.87 for holes, against 0.92. Without silica, both were about twice as far off as predicting no change. Against internal photoemission, the conduction edges of insulators other than silica lay 0.5 eV too low on silicon, on average, and 0.5 eV too high on germanium. Barriers for holes were 0.7 eV too high on average, and Al₂O₃'s and HfO₂'s on silicon 0.9 to 2.3 eV too high. Nine of the alloy channels weren't compared, SiGe among them. The channel's gap, which the barrier for electrons subtracts, is unchecked, as are the density, the permittivity and the bonds.", "properties": {}}, "caveats": ["The potential feels no long-range field, and it sets where the ions near the interface end up, and so the interface's dipole. Melting eight pairs again in r²SCAN moved their mean barriers by up to 0.7 eV, and the standard errors leave that out.", "A stack has a gap if r²SCAN gives it over 0.3 eV at its one k-point. The others are averaged in, and the mean is unsound if they are the majority.", "By our own rule, a cell is partly crystallised if its cations' strongest Bragg peak is over half a perfect crystal's. Glassy ones have 0.15 to 0.4 of it, and some lie between.", "The hybrid's gaps of these glasses can miss those of real films by about 2 eV either way. Silica's is 9.9 eV against a measured 8.9 (Afanas'ev and Stesmans, 2000)."], "this_stack": {"electron_barrier_ev": 0.422, "hole_barrier_ev": 3.358, "r2scan_gap_at_one_k_point_ev": 0.618}, "mean_of_all_stacks": {"electron_barrier_ev": 0.527, "hole_barrier_ev": 3.253, "percent_with_a_gap": 90.0}, "partly_crystallised": false, "strongest_bragg_peak_of_the_cations": 0.223, "mean_atom_of_the_channel_faces": {"bonds_to_insulator_anions": 2.0, "bonds_to_insulator_cations": 0.0, "bonds_along_the_face": 0.0, "share_with_under_four_bonds": 0.0}, "largest_force_left_ev_angstrom": 0.185, "quench_ps": 15.3, "structure_from_learned_potential": {"lattice_angstrom": [[11.106, 0.0, 0.0], [0.0, 11.106, 0.0], [0.0, 0.0, 30.844]], "sites_fractional": [["Si", 0.0264, 0.015, 0.4563], ["Ge", 0.2239, 0.2329, 0.4475], ["Si", 0.0189, 0.5402, 0.4544], ["Ge", 0.2366, 0.7447, 0.4509], ["Si", 0.5322, 0.0072, 0.4519], ["Ge", 0.7291, 0.2296, 0.4532], ["Si", 0.5177, 0.5176, 0.4494], ["Ge", 0.7284, 0.7259, 0.4422], ["Si", 0.108, 0.3815, 0.4084], ["Ge", 0.382, 0.1179, 0.4089], ["Si", 0.1184, 0.8798, 0.406], ["Ge", 0.3784, 0.6265, 0.4061], ["Si", 0.6182, 0.3715, 0.4066], ["Ge", 0.883, 0.1212, 0.4101], ["Si", 0.6223, 0.8774, 0.4018], ["Ge", 0.8838, 0.6225, 0.4018], ["Si", 0.9982, 0.2503, 0.362], ["Ge", 0.2489, 0.0006, 0.3615], ["Si", 0.0041, 0.7532, 0.3595], ["Ge", 0.2442, 0.4997, 0.3625], ["Si", 0.4998, 0.2465, 0.3615], ["Ge", 0.7533, 0.0037, 0.3609], ["Si", 0.5002, 0.7495, 0.3597], ["Ge", 0.7466, 0.4955, 0.3607], ["Si", 0.1223, 0.125, 0.3151], ["Ge", 0.3778, 0.375, 0.3151], ["Si", 0.1223, 0.625, 0.3151], ["Ge", 0.3778, 0.875, 0.3151], ["Si", 0.6223, 0.125, 0.3151], ["Ge", 0.8778, 0.375, 0.3151], ["Si", 0.6223, 0.625, 0.3151], ["Ge", 0.8778, 0.875, 0.3151], ["Si", 0.0027, 0.0, 0.2701], ["Ge", 0.2472, 0.25, 0.2701], ["Si", 0.0027, 0.5, 0.2701], ["Ge", 0.2472, 0.75, 0.2701], ["Si", 0.5027, 0.0, 0.2701], ["Ge", 0.7472, 0.25, 0.2701], ["Si", 0.5027, 0.5, 0.2701], ["Ge", 0.7472, 0.75, 0.2701], ["Si", 0.1223, 0.375, 0.225], ["Ge", 0.3778, 0.125, 0.225], ["Si", 0.1223, 0.875, 0.225], ["Ge", 0.3778, 0.625, 0.225], ["Si", 0.6223, 0.375, 0.225], ["Ge", 0.8778, 0.125, 0.225], ["Si", 0.6223, 0.875, 0.225], ["Ge", 0.8778, 0.625, 0.225], ["Si", 0.0027, 0.25, 0.18], ["Ge", 0.2472, 0.0, 0.18], ["Si", 0.0027, 0.75, 0.18], ["Ge", 0.2472, 0.5, 0.18], ["Si", 0.5027, 0.25, 0.18], ["Ge", 0.7472, 0.0, 0.18], ["Si", 0.5027, 0.75, 0.18], ["Ge", 0.7472, 0.5, 0.18], ["Si", 0.1223, 0.125, 0.135], ["Ge", 0.3778, 0.375, 0.135], ["Si", 0.1223, 0.625, 0.135], ["Ge", 0.3778, 0.875, 0.135], ["Si", 0.6223, 0.125, 0.135], ["Ge", 0.8778, 0.375, 0.135], ["Si", 0.6223, 0.625, 0.135], ["Ge", 0.8778, 0.875, 0.135], ["Si", 0.0034, 0.9986, 0.0897], ["Ge", 0.248, 0.2491, 0.0884], ["Si", 0.003, 0.501, 0.087], ["Ge", 0.2463, 0.7489, 0.0902], ["Si", 0.5039, 0.0003, 0.0905], ["Ge", 0.7483, 0.2469, 0.0924], ["Si", 0.5065, 0.4981, 0.0907], ["Ge", 0.749, 0.746, 0.0867], ["Si", 0.124, 0.371, 0.0418], ["Ge", 0.3889, 0.1309, 0.0449], ["Si", 0.1186, 0.8722, 0.0441], ["Ge", 0.3856, 0.6258, 0.0482], ["Si", 0.6248, 0.3681, 0.0479], ["Ge", 0.8755, 0.1234, 0.0478], ["Si", 0.6151, 0.871, 0.0447], ["Ge", 0.8786, 0.6246, 0.0377], ["Si", 0.9712, 0.2649, 0.0026], ["Ge", 0.2704, 0.9863, 0.0052], ["Si", 0.0378, 0.7223, 0.9954], ["Ge", 0.2575, 0.5087, 0.0006], ["Si", 0.5342, 0.2321, 0.999], ["Ge", 0.7308, 0.0118, 0.0028], ["Si", 0.4701, 0.7709, 0.0005], ["Ge", 0.7569, 0.4682, 0.9972], ["O", 0.6285, 0.1274, 0.9844], ["Ti", 0.6698, 0.4771, 0.6033], ["O", 0.0556, 0.9937, 0.59], ["O", 0.7678, 0.2781, 0.5062], ["O", 0.3376, 0.3636, 0.6868], ["O", 0.6214, 0.114, 0.4669], ["Ti", 0.7007, 0.8836, 0.7545], ["Ti", 0.8228, 0.1261, 0.7677], ["O", 0.7841, 0.8653, 0.6997], ["O", 0.999, 0.6919, 0.8474], ["O", 0.8404, 0.9023, 0.6124], ["O", 0.0603, 0.3352, 0.6435], ["O", 0.2114, 0.1992, 0.5945], ["O", 0.2775, 0.8036, 0.5025], ["Ti", 0.168, 0.343, 0.6905], ["O", 0.4547, 0.3059, 0.8714], ["Ti", 0.7739, 0.2402, 0.6639], ["O", 0.5569, 0.857, 0.7884], ["O", 0.4949, 0.3096, 0.9576], ["O", 0.0071, 0.4737, 0.7955], ["O", 0.9097, 0.6489, 0.6883], ["Ti", 0.1035, 0.712, 0.8942], ["Ti", 0.8515, 0.6461, 0.5317], ["O", 0.4147, 0.1521, 0.7295], ["O", 0.0121, 0.1769, 0.9637], ["O", 0.6325, 0.9619, 0.8714], ["O", 0.7155, 0.2054, 0.804], ["O", 0.6825, 0.4667, 0.947], ["O", 0.638, 0.7138, 0.7276], ["O", 0.4263, 0.1372, 0.6466], ["O", 0.725, 0.3149, 0.6032], ["O", 0.8078, 0.5409, 0.7532], ["O", 0.3257, 0.9482, 0.8235], ["O", 0.8308, 0.1267, 0.8882], ["Ti", 0.3433, 0.0778, 0.7818], ["O", 0.6083, 0.2647, 0.6952], ["Ti", 0.9391, 0.8288, 0.8125], ["O", 0.6522, 0.0378, 0.741], ["O", 0.8166, 0.0609, 0.5503], ["O", 0.5057, 0.5346, 0.8881], ["Ti", 0.0505, 0.1985, 0.6078], ["O", 0.1339, 0.6252, 0.464], ["Ti", 0.8554, 0.986, 0.6588], ["O", 0.0206, 0.7558, 0.9449], ["O", 0.7565, 0.5538, 0.6448], ["O", 0.1263, 0.1171, 0.4675], ["O", 0.2435, 0.5178, 0.5531], ["O", 0.1608, 0.8618, 0.8819], ["Ti", 0.9311, 0.9317, 0.5583], ["O", 0.7257, 0.5576, 0.5579], ["O", 0.1678, 0.7903, 0.6917], ["O", 0.4248, 0.3013, 0.5669], ["O", 0.0826, 0.9136, 0.7979], ["O", 0.6743, 0.318, 0.8714], ["Ti", 0.3885, 0.8866, 0.5348], ["O", 0.7884, 0.7603, 0.7931], ["O", 0.7911, 0.5508, 0.8418], ["Ti", 0.4199, 0.6575, 0.9063], ["Ti", 0.1024, 0.2959, 0.8031], ["Ti", 0.9503, 0.5144, 0.8496], ["O", 0.4974, 0.9204, 0.492], ["O", 0.4842, 0.0968, 0.8177], ["Ti", 0.7799, 0.9742, 0.8956], ["O", 0.0605, 0.5314, 0.9007], ["O", 0.1423, 0.6226, 0.9966], ["Ti", 0.5643, 0.0819, 0.6893], ["Ti", 0.4857, 0.8083, 0.6422], ["O", 0.7797, 0.9462, 0.9537], ["Ti", 0.1556, 0.5878, 0.5966], ["Ti", 0.3023, 0.0659, 0.6853], ["Ti", 0.8171, 0.217, 0.5581], ["O", 0.48, 0.5023, 0.7176], ["O", 0.325, 0.7148, 0.7579], ["Ti", 0.3458, 0.4046, 0.5303], ["O", 0.4213, 0.6852, 0.6748], ["Ti", 0.3972, 0.5211, 0.6611], ["O", 0.0102, 0.9551, 0.6731], ["Ti", 0.1245, 0.8823, 0.6377], ["Ti", 0.4768, 0.3243, 0.7242], ["Ti", 0.5666, 0.3941, 0.9112], ["Ti", 0.1682, 0.9811, 0.8431], ["Ti", 0.8228, 0.2501, 0.852], ["O", 0.264, 0.305, 0.4964], ["O", 0.9368, 0.7607, 0.5573], ["O", 0.5481, 0.597, 0.7931], ["O", 0.9311, 0.3599, 0.869], ["O", 0.1957, 0.3162, 0.9278], ["O", 0.6224, 0.6139, 0.4592], ["O", 0.7851, 0.7524, 0.4944], ["O", 0.1067, 0.106, 0.8753], ["O", 0.1556, 0.7483, 0.6036], ["O", 0.9445, 0.2085, 0.8014], ["O", 0.8464, 0.3724, 0.6788], ["Ti", 0.744, 0.7061, 0.6803], ["O", 0.1529, 0.324, 0.75], ["O", 0.4866, 0.9348, 0.6816], ["O", 0.8913, 0.1519, 0.6305], ["O", 0.2723, 0.9714, 0.7382], ["O", 0.3677, 0.8684, 0.9871], ["O", 0.9964, 0.5409, 0.6042], ["O", 0.3625, 0.0377, 0.5523], ["O", 0.24, 0.5289, 0.6429], ["O", 0.8454, 0.1504, 0.7114], ["O", 0.6868, 0.0743, 0.6534], ["O", 0.3139, 0.5106, 0.9467], ["Ti", 0.9731, 0.5765, 0.7451], ["O", 0.2141, 0.1498, 0.8028], ["O", 0.4576, 0.7858, 0.8719], ["Ti", 0.2076, 0.4562, 0.8969], ["O", 0.2554, 0.6366, 0.8854], ["Ti", 0.3651, 0.1635, 0.5905], ["O", 0.9388, 0.5348, 0.4983], ["O", 0.9785, 0.9507, 0.499], ["O", 0.1842, 0.1739, 0.6843], ["O", 0.9785, 0.256, 0.5608], ["O", 0.8773, 0.3647, 0.9856], ["Ti", 0.7167, 0.6091, 0.7938], ["Ti", 0.5002, 0.9141, 0.8389], ["Ti", 0.4762, 0.6549, 0.7457], ["O", 0.0546, 0.4868, 0.704], ["O", 0.0382, 0.7177, 0.7631], ["O", 0.4944, 0.3308, 0.7811], ["O", 0.5037, 0.701, 0.9566], ["O", 0.265, 0.9607, 0.6415], ["O", 0.441, 0.8157, 0.5852], ["O", 0.8914, 0.8919, 0.8631], ["O", 0.4581, 0.4719, 0.4942], ["Ti", 0.1421, 0.1641, 0.9284], ["O", 0.6395, 0.7595, 0.6391], ["O", 0.2374, 0.0563, 0.9554], ["Ti", 0.1902, 0.81, 0.7457], ["Ti", 0.9345, 0.5017, 0.657], ["Ti", 0.547, 0.2504, 0.8302], ["O", 0.5087, 0.4953, 0.6201], ["O", 0.8408, 0.9649, 0.7806], ["O", 0.1881, 0.3829, 0.8431]]}, "structure_after_r2scan": {"lattice_angstrom": [[11.106, 0.0, 0.0], [0.0, 11.106, 0.0], [0.0, 0.0, 30.844]], "sites_fractional": [["Si", 0.0235, 0.0122, 0.4512], ["Ge", 0.2186, 0.2295, 0.4456], ["Si", 0.0153, 0.5397, 0.4515], ["Ge", 0.233, 0.742, 0.4483], ["Si", 0.53, 0.0119, 0.4502], ["Ge", 0.727, 0.231, 0.4501], ["Si", 0.5183, 0.5141, 0.449], ["Ge", 0.7233, 0.7271, 0.442], ["Si", 0.1067, 0.3796, 0.4077], ["Ge", 0.3791, 0.1203, 0.4084], ["Si", 0.1192, 0.8772, 0.4038], ["Ge", 0.378, 0.625, 0.4065], ["Si", 0.6169, 0.3708, 0.4054], ["Ge", 0.8796, 0.1224, 0.4085], ["Si", 0.6192, 0.8774, 0.4019], ["Ge", 0.8791, 0.6266, 0.4012], ["Si", 0.9972, 0.2499, 0.3609], ["Ge", 0.2495, 0.9999, 0.3603], ["Si", 0.0024, 0.7524, 0.3583], ["Ge", 0.2438, 0.4985, 0.362], ["Si", 0.4985, 0.2463, 0.3605], ["Ge", 0.7511, 0.0016, 0.3601], ["Si", 0.4986, 0.7483, 0.3593], ["Ge", 0.7456, 0.495, 0.36], ["Si", 0.1223, 0.125, 0.3151], ["Ge", 0.3778, 0.375, 0.3151], ["Si", 0.1223, 0.625, 0.3151], ["Ge", 0.3778, 0.875, 0.3151], ["Si", 0.6223, 0.125, 0.3151], ["Ge", 0.8778, 0.375, 0.3151], ["Si", 0.6223, 0.625, 0.3151], ["Ge", 0.8778, 0.875, 0.3151], ["Si", 0.0027, 0.0, 0.2701], ["Ge", 0.2472, 0.25, 0.2701], ["Si", 0.0027, 0.5, 0.2701], ["Ge", 0.2472, 0.75, 0.2701], ["Si", 0.5027, 0.0, 0.2701], ["Ge", 0.7472, 0.25, 0.2701], ["Si", 0.5027, 0.5, 0.2701], ["Ge", 0.7472, 0.75, 0.2701], ["Si", 0.1223, 0.375, 0.225], ["Ge", 0.3778, 0.125, 0.225], ["Si", 0.1223, 0.875, 0.225], ["Ge", 0.3778, 0.625, 0.225], ["Si", 0.6223, 0.375, 0.225], ["Ge", 0.8778, 0.125, 0.225], ["Si", 0.6223, 0.875, 0.225], ["Ge", 0.8778, 0.625, 0.225], ["Si", 0.0027, 0.25, 0.18], ["Ge", 0.2472, 0.0, 0.18], ["Si", 0.0027, 0.75, 0.18], ["Ge", 0.2472, 0.5, 0.18], ["Si", 0.5027, 0.25, 0.18], ["Ge", 0.7472, 0.0, 0.18], ["Si", 0.5027, 0.75, 0.18], ["Ge", 0.7472, 0.5, 0.18], ["Si", 0.1223, 0.125, 0.135], ["Ge", 0.3778, 0.375, 0.135], ["Si", 0.1223, 0.625, 0.135], ["Ge", 0.3778, 0.875, 0.135], ["Si", 0.6223, 0.125, 0.135], ["Ge", 0.8778, 0.375, 0.135], ["Si", 0.6223, 0.625, 0.135], ["Ge", 0.8778, 0.875, 0.135], ["Si", 0.003, 0.9995, 0.0903], ["Ge", 0.248, 0.2497, 0.0888], ["Si", 0.0012, 0.5021, 0.0872], ["Ge", 0.245, 0.7517, 0.0908], ["Si", 0.5026, 0.0019, 0.0906], ["Ge", 0.7473, 0.2485, 0.0928], ["Si", 0.5054, 0.4996, 0.091], ["Ge", 0.7485, 0.7467, 0.0872], ["Si", 0.1225, 0.3718, 0.0426], ["Ge", 0.389, 0.1334, 0.0443], ["Si", 0.1205, 0.8771, 0.044], ["Ge", 0.3856, 0.6306, 0.0489], ["Si", 0.6251, 0.3712, 0.0479], ["Ge", 0.8762, 0.125, 0.0485], ["Si", 0.6155, 0.8731, 0.0449], ["Ge", 0.8777, 0.6269, 0.0371], ["Si", 0.9713, 0.2653, 0.0031], ["Ge", 0.2727, 0.9884, 0.0045], ["Si", 0.0371, 0.7286, 0.9975], ["Ge", 0.2522, 0.5154, 0.0042], ["Si", 0.5368, 0.2346, 0.9998], ["Ge", 0.7308, 0.0156, 0.0049], ["Si", 0.4701, 0.775, 0.0013], ["Ge", 0.7606, 0.4668, 0.998], ["O", 0.6322, 0.1314, 0.9845], ["Ti", 0.6819, 0.4747, 0.6046], ["O", 0.0674, 0.9573, 0.5796], ["O", 0.7696, 0.288, 0.5019], ["O", 0.3305, 0.377, 0.6976], ["O", 0.6221, 0.1154, 0.4663], ["Ti", 0.7119, 0.8851, 0.7515], ["Ti", 0.8464, 0.129, 0.7703], ["O", 0.7933, 0.8723, 0.6945], ["O", 0.0138, 0.7145, 0.8517], ["O", 0.8351, 0.9098, 0.6047], ["O", 0.0701, 0.3606, 0.6537], ["O", 0.1896, 0.1999, 0.5962], ["O", 0.2757, 0.8025, 0.4998], ["Ti", 0.1668, 0.3491, 0.7059], ["O", 0.4716, 0.2876, 0.8718], ["Ti", 0.7758, 0.241, 0.6658], ["O", 0.5958, 0.854, 0.7954], ["O", 0.4992, 0.3087, 0.9568], ["O", 0.0271, 0.5293, 0.7995], ["O", 0.9117, 0.6589, 0.6923], ["Ti", 0.1119, 0.7317, 0.8999], ["Ti", 0.8459, 0.6441, 0.5286], ["O", 0.4202, 0.1506, 0.7284], ["O", 0.0114, 0.1746, 0.9641], ["O", 0.6237, 0.9846, 0.8781], ["O", 0.733, 0.1987, 0.8052], ["O", 0.6866, 0.4671, 0.9467], ["O", 0.649, 0.7223, 0.7241], ["O", 0.4184, 0.1494, 0.647], ["O", 0.729, 0.3115, 0.6033], ["O", 0.8199, 0.5254, 0.757], ["O", 0.3387, 0.9411, 0.8228], ["O", 0.8435, 0.1362, 0.8893], ["Ti", 0.3604, 0.0697, 0.7809], ["O", 0.6119, 0.2616, 0.6934], ["Ti", 0.9457, 0.841, 0.816], ["O", 0.6384, 0.0208, 0.7346], ["O", 0.8467, 0.0812, 0.5479], ["O", 0.4993, 0.5252, 0.8895], ["Ti", 0.0417, 0.2425, 0.6137], ["O", 0.1297, 0.6243, 0.4626], ["Ti", 0.8627, 0.9846, 0.6518], ["O", 0.0173, 0.7719, 0.9474], ["O", 0.7682, 0.5611, 0.6447], ["O", 0.1221, 0.1129, 0.4658], ["O", 0.2425, 0.5076, 0.5503], ["O", 0.1694, 0.8843, 0.8884], ["Ti", 0.9346, 0.9225, 0.5513], ["O", 0.7284, 0.5495, 0.5574], ["O", 0.1977, 0.786, 0.6827], ["O", 0.4101, 0.2872, 0.5677], ["O", 0.0753, 0.9456, 0.8088], ["O", 0.6896, 0.3266, 0.8691], ["Ti", 0.3835, 0.886, 0.5321], ["O", 0.8301, 0.7465, 0.7845], ["O", 0.8067, 0.5599, 0.8469], ["Ti", 0.4294, 0.6596, 0.908], ["Ti", 0.1216, 0.2795, 0.8198], ["Ti", 0.9668, 0.5321, 0.8524], ["O", 0.494, 0.9272, 0.4912], ["O", 0.5017, 0.0912, 0.8135], ["Ti", 0.7757, 0.9873, 0.8984], ["O", 0.0664, 0.5455, 0.9041], ["O", 0.1424, 0.6298, 0.9921], ["Ti", 0.5638, 0.0796, 0.6838], ["Ti", 0.4947, 0.8029, 0.6365], ["O", 0.7846, 0.9533, 0.9552], ["Ti", 0.1673, 0.5885, 0.5943], ["Ti", 0.2974, 0.0756, 0.6854], ["Ti", 0.8217, 0.2342, 0.554], ["O", 0.5059, 0.4939, 0.7147], ["O", 0.3526, 0.7095, 0.753], ["Ti", 0.3455, 0.3943, 0.5287], ["O", 0.4416, 0.6776, 0.6716], ["Ti", 0.4087, 0.5178, 0.6602], ["O", 0.0156, 0.9366, 0.6648], ["Ti", 0.136, 0.8816, 0.6294], ["Ti", 0.4844, 0.3217, 0.7254], ["Ti", 0.5751, 0.3917, 0.9118], ["Ti", 0.1855, 0.9941, 0.8463], ["Ti", 0.8379, 0.2563, 0.852], ["O", 0.2601, 0.2987, 0.4952], ["O", 0.9386, 0.7495, 0.5554], ["O", 0.5715, 0.5951, 0.791], ["O", 0.9675, 0.3598, 0.8585], ["O", 0.1848, 0.3295, 0.9348], ["O", 0.6234, 0.6097, 0.4599], ["O", 0.7758, 0.757, 0.4953], ["O", 0.1264, 0.1399, 0.8719], ["O", 0.1834, 0.7472, 0.5965], ["O", 0.9619, 0.1951, 0.8046], ["O", 0.8504, 0.3762, 0.6762], ["Ti", 0.7523, 0.7149, 0.676], ["O", 0.1409, 0.3284, 0.7639], ["O", 0.4844, 0.9365, 0.6713], ["O", 0.9092, 0.154, 0.6346], ["O", 0.2808, 0.9687, 0.7361], ["O", 0.3677, 0.8694, 0.9847], ["O", 0.0098, 0.5536, 0.6112], ["O", 0.346, 0.0339, 0.5515], ["O", 0.2596, 0.5346, 0.6386], ["O", 0.8451, 0.1612, 0.7142], ["O", 0.6952, 0.0781, 0.6511], ["O", 0.3189, 0.5097, 0.9512], ["Ti", 0.9815, 0.6073, 0.7489], ["O", 0.241, 0.1505, 0.8043], ["O", 0.4752, 0.7815, 0.8723], ["Ti", 0.2131, 0.4681, 0.904], ["O", 0.2624, 0.6525, 0.8925], ["Ti", 0.3432, 0.1541, 0.5914], ["O", 0.9333, 0.5347, 0.4953], ["O", 0.9718, 0.9393, 0.492], ["O", 0.181, 0.1833, 0.693], ["O", 0.9685, 0.3042, 0.5675], ["O", 0.8787, 0.3631, 0.9837], ["Ti", 0.7389, 0.6068, 0.7953], ["Ti", 0.5143, 0.9135, 0.8407], ["Ti", 0.5002, 0.6441, 0.7424], ["O", 0.0633, 0.5047, 0.7122], ["O", 0.0714, 0.7465, 0.7605], ["O", 0.512, 0.3283, 0.7814], ["O", 0.5102, 0.7028, 0.958], ["O", 0.2572, 0.9894, 0.6369], ["O", 0.4433, 0.8111, 0.581], ["O", 0.8665, 0.8929, 0.863], ["O", 0.4604, 0.4611, 0.4934], ["Ti", 0.1438, 0.1747, 0.9304], ["O", 0.6497, 0.7627, 0.6328], ["O", 0.2422, 0.0664, 0.9549], ["Ti", 0.2194, 0.8026, 0.7368], ["Ti", 0.9475, 0.509, 0.6623], ["Ti", 0.5642, 0.2441, 0.8301], ["O", 0.5193, 0.4851, 0.6194], ["O", 0.844, 0.9644, 0.7785], ["O", 0.2089, 0.3888, 0.8499]]}, "definitions": "The barrier for holes is the channel's valence edge less the insulator's, and that for electrons is the insulator's conduction edge less the channel's. By our own rule, the glass's valence edge passes over one filled level for every 20 anions, which in oxides usually puts it 0.2 to 0.7 eV under the highest, and with nitrogen can put it further. Its conduction edge passes over up to as many empty levels that are spread over fewer than ten atoms.", "run_times": ["r²SCAN and HSE06 on the channel's crystal in our DFT code (8 atoms): 40 s on 16 vCPUs (AMD EPYC).", "melt, quench and vibrations of the glass with PET-MAD, 6 runs (105 atoms): 1,273 to 3,228 s each on 4 vCPUs (AMD EPYC, Intel Xeon).", "r²SCAN relaxation of the glass in our DFT code, 6 runs (105 atoms): 143 to 1,404 s each on 16 vCPUs (AMD EPYC, Intel Xeon).", "levels of the glass in our DFT code, once with HSE06 and twice with dielectric-dependent PBE0, 6 runs (105 atoms): 282 to 732 s each on 16 vCPUs (AMD EPYC).", "melt and quench of the insulator on the channel with PET-MAD, 10 runs (224 atoms): 685 to 1,403 s each on 16 vCPUs (AMD EPYC, Intel Xeon).", "r²SCAN relaxation of the stack in our DFT code, 10 runs (224 atoms): 160 to 587 s each on 16 vCPUs (AMD EPYC, Intel Xeon)."]}